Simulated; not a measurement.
{"material": "amorphous In₆₂Sn₃₈ oxide", "family": "amorphous oxide semiconductors", "design": {"base": "In", "second": "Sn", "second_percent": 38, "third": null, "third_percent": 0, "fourth": null, "fourth_percent": 0}, "nominal_atomic_percent": {"In": 23.05, "O": 62.83, "Sn": 14.13}, "method": "One cell of this glass, which learned potentials quenched from the melt and DFT then relaxed. One cell's values scatter about the glass's. Springs kept the hot anions from pairing. So fast a quench leaves more disorder than a real glass has, and the composition may really crystallise or unmix. VASP then calculated the cells in r²SCAN+rVV10 at one k-point, without spin. A cell counts as relaxed if no force is over 0.15 eV/Å. A learned potential proposes how the ions follow a strain or a field, and directions in which it slides are pinned. That can leave one cell's modulus a fifth too high. The moduli are Voigt's averages, an upper bound. Neighbours are counted within 1.32 times the cation's usual distance to its three nearest anions, and their means are over the cations. The mean bond length averages each kind of bond's median. The formation energy is from the elements' crystals and molecules, whose runs had their own cutoff and k-meshes, with no correction. The electrons' responses are plain r²SCAN's. ε∞ is from our DFT code, by perturbation theory on a 3×3×3 mesh, with the cells as VASP had relaxed them. The ions' part of κ is VASP's, with Born charges from a finite field at one k-point. The spectrum is VASP's, of independent electrons on a 3×3×3 mesh, with the empty bands raised by HSE06's shift. Tauc's line is fitted where α is 30,000 to 200,000 per cm, and no gap is given where it ends well below the cells' lowest transitions. The index is at 633 nm, from our DFT code's ε∞, with that spectrum's dispersion.", "check_against_measurements": {"summary": "Against measurements on dense films and bulk glasses of oxides and oxynitrides, this method's mean error, and its root-mean-square error in a change, were: density 1% low and 5% (45 cases); Young's modulus 18% low and 21% (29 cases); index 1% high and 3% (34 cases); dielectric constant κ 3% low and 37% (76 cases); Tauc gap 13% low and 23% (31 cases, and 1 with no value). Over amorphous materials of all sorts, they were 1% high and 2% for 50 bond lengths, and 1% high and 13% for 53 coordination numbers. No formation energy or thermal conductivity was compared. Those cases had ε∞ from VASP's finite field at one k-point, so the index and κ with our DFT code's ε∞ haven't been compared with measurements.", "properties": {"density": {"bar": "met", "least_change_taken_as_resolved": "12%"}, "Young's modulus": {"bar": "missed, with an error in a change of 21% (23% among films), against a bar of 11% and 64% for predicting no change", "least_change_taken_as_resolved": "26%"}, "refractive index": {"bar": "missed, with an error in a change of 4.1% among films, against a bar of 3.5% and 19% for predicting no change", "least_change_taken_as_resolved": "7%"}, "dielectric constant κ": {"bar": "missed, with an error in a change of 37% (45% among films), against a bar of 15% and 90% for predicting no change", "least_change_taken_as_resolved": "57%"}, "mean bond length": {"bar": "missed, with an error in a change of 2.7% among films, against a bar of 2% and 22% for predicting no change", "least_change_taken_as_resolved": "4%"}, "mean coordination number": {"bar": "missed, with an error in a change of 13% (15% among films), against a bar of 10% and 69% for predicting no change", "least_change_taken_as_resolved": "17%"}}}, "atoms_in_the_cell": {"In": 22, "O": 61, "Sn": 14}, "density_g_per_cm3": 6.885, "youngs_modulus_gpa": 136.043, "mean_coordination": 5.778, "mean_bond_length_angstrom": 2.123, "formation_energy_ev_per_atom": -1.801, "static_dielectric_constant": 15.742, "refractive_index": 2.188, "bulk_modulus_gpa": 132.675, "shear_modulus_gpa": 51.178, "electronic_dielectric_constant": 4.484, "hse06_gap_between_levels_at_gamma_ev": 2.115, "failures": [], "structure_from_the_learned_potential": {"cubic_cell_side_angstrom": 10.767, "positions_angstrom": {"In": [[2.342, 3.252, 3.31], [1.691, 7.726, 4.617], [1.493, 9.776, 8.604], [7.681, 10.501, 2.576], [7.228, 2.246, 10.564], [1.527, 2.729, 9.933], [9.588, 4.969, 9.697], [8.804, 2.532, 4.813], [4.322, 4.252, 0.643], [9.335, 7.423, 7.968], [5.455, 2.395, 3.152], [3.908, 4.561, 6.009], [7.458, 5.113, 1.897], [9.409, 5.737, 4.34], [0.646, 0.092, 3.203], [2.204, 1.648, 6.231], [3.918, 10.481, 3.825], [4.021, 0.491, 0.816], [9.024, 8.073, 1.02], [4.071, 9.192, 6.816], [1.082, 5.671, 1.552], [2.605, 6.274, 9.072]], "O": [[3.068, 5.104, 2.185], [8.552, 1.283, 1.12], [5.956, 3.055, 9.073], [10.721, 8.929, 7.435], [3.816, 2.697, 7.175], [4.744, 4.197, 4.043], [2.932, 4.297, 9.951], [0.227, 9.345, 4.558], [4.064, 7.889, 2.224], [3.042, 0.16, 7.606], [5.668, 5.985, 1.433], [8.513, 3.965, 3.256], [6.11, 3.333, 1.338], [7.246, 1.375, 3.856], [2.484, 5.428, 7.255], [0.451, 6.223, 5.209], [4.701, 1.389, 4.914], [8.078, 9.127, 7.338], [0.979, 9.568, 10.645], [5.408, 0.248, 2.355], [7.66, 5.75, 8.5], [0.79, 3.031, 7.861], [9.712, 4.09, 5.801], [1.212, 7.556, 2.542], [8.857, 3.448, 8.373], [2.006, 3.642, 5.35], [0.213, 0.787, 6.438], [5.516, 5.168, 7.186], [7.049, 8.695, 1.586], [5.821, 0.157, 7.548], [3.905, 9.251, 0.047], [3.423, 6.47, 4.882], [8.523, 6.943, 5.868], [8.222, 9.492, 4.498], [5.83, 0.562, 10.119], [9.342, 6.969, 10.112], [0.469, 4.137, 2.833], [6.399, 6.701, 3.953], [2.466, 10.266, 2.183], [8.524, 0.844, 6.251], [6.932, 2.846, 6.016], [2.176, 1.236, 4.142], [6.398, 8.368, 9.587], [8.521, 3.917, 0.465], [8.81, 9.603, 10.205], [3.197, 1.469, 9.978], [8.285, 1.092, 8.989], [9.805, 9.857, 1.948], [0.522, 1.615, 1.023], [5.641, 7.842, 6.858], [10.06, 1.657, 3.432], [9.146, 6.388, 2.29], [4.642, 6.477, 9.928], [2.84, 8.218, 8.203], [0.293, 4.147, 0.181], [2.896, 9.312, 5.144], [0.27, 0.877, 9.234], [5.664, 9.699, 5.105], [1.752, 6.919, 0.036], [10.708, 5.83, 8.124], [3.641, 2.417, 1.864]], "Sn": [[9.906, 2.947, 1.816], [6.463, 0.776, 5.688], [9.86, 1.773, 7.825], [7.055, 3.961, 7.623], [10.157, 0.122, 0.173], [2.279, 8.539, 1.118], [4.588, 1.51, 8.547], [7.262, 10.122, 8.974], [4.543, 6.174, 3.296], [5.394, 7.973, 0.631], [9.702, 9.889, 5.958], [0.721, 4.74, 6.599], [6.959, 8.075, 5.286], [5.915, 6.728, 8.438]]}}, "structure_relaxed_by_dft": {"cubic_cell_side_angstrom": 10.759, "positions_angstrom": {"In": [[2.328, 3.232, 3.296], [1.686, 7.716, 4.621], [1.5, 9.771, 8.605], [7.673, 10.49, 2.58], [7.22, 2.247, 10.558], [1.523, 2.723, 9.925], [9.593, 4.963, 9.698], [8.787, 2.531, 4.808], [4.314, 4.26, 0.628], [9.328, 7.42, 7.972], [5.453, 2.397, 3.136], [3.907, 4.552, 5.994], [7.456, 5.107, 1.894], [9.396, 5.728, 4.345], [0.645, 0.089, 3.193], [2.207, 1.637, 6.213], [3.924, 10.462, 3.813], [4.019, 0.494, 0.81], [9.027, 8.064, 1.027], [4.069, 9.186, 6.812], [1.069, 5.674, 1.568], [2.591, 6.262, 9.058]], "O": [[3.063, 5.098, 2.181], [8.546, 1.282, 1.118], [5.944, 3.057, 9.067], [10.718, 8.922, 7.435], [3.817, 2.692, 7.161], [4.773, 4.203, 4.032], [2.93, 4.281, 9.926], [0.238, 9.341, 4.566], [4.064, 7.891, 2.231], [3.04, 0.159, 7.595], [5.674, 5.989, 1.423], [8.497, 3.958, 3.257], [6.106, 3.338, 1.328], [7.237, 1.373, 3.854], [2.488, 5.425, 7.239], [0.451, 6.208, 5.2], [4.686, 1.397, 4.9], [8.069, 9.123, 7.332], [0.97, 9.555, 10.64], [5.412, 0.242, 2.345], [7.645, 5.758, 8.511], [0.782, 3.028, 7.856], [9.697, 4.083, 5.804], [1.2, 7.561, 2.545], [8.847, 3.451, 8.373], [2.005, 3.634, 5.337], [0.215, 0.785, 6.437], [5.507, 5.166, 7.178], [7.045, 8.693, 1.573], [5.813, 0.162, 7.541], [3.9, 9.244, 0.039], [3.423, 6.462, 4.877], [8.513, 6.93, 5.877], [8.233, 9.475, 4.489], [5.821, 0.564, 10.114], [9.352, 6.963, 10.113], [0.458, 4.132, 2.843], [6.398, 6.704, 3.95], [2.468, 10.262, 2.174], [8.515, 0.845, 6.249], [6.918, 2.845, 6.023], [2.177, 1.225, 4.129], [6.385, 8.364, 9.576], [8.517, 3.912, 0.467], [8.798, 9.595, 10.196], [3.175, 1.445, 9.956], [8.271, 1.098, 8.978], [9.795, 9.846, 1.954], [0.528, 1.607, 1.035], [5.638, 7.838, 6.843], [10.051, 1.653, 3.439], [9.15, 6.375, 2.293], [4.633, 6.461, 9.925], [2.842, 8.208, 8.197], [0.302, 4.141, 0.194], [2.909, 9.292, 5.134], [0.253, 0.885, 9.232], [5.676, 9.703, 5.088], [1.771, 6.904, 0.047], [10.707, 5.825, 8.122], [3.638, 2.418, 1.844]], "Sn": [[9.897, 2.939, 1.82], [6.445, 0.789, 5.687], [9.845, 1.777, 7.816], [7.048, 3.969, 7.624], [10.144, 0.12, 0.176], [2.274, 8.534, 1.118], [4.577, 1.51, 8.539], [7.253, 10.117, 8.968], [4.543, 6.168, 3.292], [5.387, 7.971, 0.63], [9.701, 9.884, 5.957], [0.722, 4.733, 6.595], [6.963, 8.076, 5.28], [5.896, 6.727, 8.427]]}}, "run_times": ["r²SCAN response to a field in our DFT code, 4 runs (97 to 102 atoms): 27 to 32 s each on one H100."]}